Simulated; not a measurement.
{"formula": "Cu2SiSe3", "space_group": "Cc", "property": "self-trapping of a carrier as a small polaron", "of": {"carrier": "electron"}, "method": {"name": "r²SCAN supercell at one k-point, searched from several distortions in PBEsol, with the carrier's self-interaction avoided by taking its energy from an orbital of the distorted, neutral cell and its forces from a run with a twentieth of it, and corrected for the cell's size", "program": "VASP 6.6.1, with our DFT code for the permittivities, and pydefect 0.10.1 for the correction", "known_error": "In 34 cases in oxides and halides, of which only three were free holes, it agreed with measurement on whether a carrier traps itself."}, "notes": ["A starting distortion around a single atom was calculated for Si and Cu, and for no other element.", "The remaining notes are on the crystal's structure and ground state.", "r²SCAN puts Cu's and Ag's filled d levels too high, so such a compound's gap is typically 0.6 to 1.1 eV too narrow, and can close."], "structure": {"cell": {"a": 6.676, "b": 11.727, "c": 6.681, "beta": 108.48}, "sites": [["Cu", "4a", 0, 0.0867, 0], ["Cu", "4a", 0.0088, 0.2548, 0.5013], ["Si", "4a", 0.0262, 0.4151, 0.0227], ["Se", "4a", 0.3828, 0.4152, 0.1217], ["Se", "4a", 0.3876, 0.0786, 0.143], ["Se", "4a", 0.3875, 0.2418, 0.6251]], "relaxed_in": "r²SCAN", "starting_structure": "a calculated one from the Materials Project"}, "values": {"trapping_energy_eV": 0.0}, "ground_state": {"method": "r²SCAN", "program": "our DFT code", "energy_above_hull_meV_per_atom": 19, "magnetic_order": "none"}, "notes_on_the_results": {"notes": ["The supercell has 48 atoms, and its images lie 10.2 Å apart. In that cell, at one mean-value k-point, away from Γ, VASP relaxed four starting distortions with PBEsol, in which none bound the electron, and then the likeliest of them with r²SCAN. In r²SCAN, at that k-point, the undistorted cell's lowest empty orbital is 52% on Se, 30% on Si and 18% on Cu, counting only what lies within spheres about the atoms, which would miss much of it if it is s-like. The electron's level is the energy of the lowest empty orbital of the distorted, neutral cell.", "A localised electron is only metastable, and costs 0.38 eV more than a free one at the conduction-band bottom. So the trapping energy is given as 0. Its level lies 0.03 eV above that edge, and the distortion costs 0.35 eV.", "20% of its orbital is on one Si, with 36% in all on four Se nearby. The Si's 4 bonds to Se, of 2.26 to 2.42 Å, lengthen by between 0.02 and 0.24 Å.", "These energies already include pydefect's correction for the cell's small size, mostly for the ions' polarisation beyond it. It lowers the electron's energy by 0.03 eV and deepens its level by 0.06 eV, but those parts depend on the supercell, and only the totals belong to the crystal. The correction uses a high-frequency permittivity of 9.6 to 11.2 by axis, and a static permittivity of 11.2 to 13.8 by axis."]}, "run_times": {"this_property": ["Our DFT code, r²SCAN single point (12 atoms, 36 k-points): 16 s on 4 vCPUs (AMD EPYC).", "Our DFT code, r²SCAN DFPT Γ-point phonons, permittivity and Born charges with their ground state (12 atoms, 180 k-points, 180-point k-mesh for the density and further k-points of its own for the field's response): 3.1 min on 16 vCPUs (AMD EPYC).", "pydefect, finite-size charge corrections: 2 s on 4 vCPUs (AMD EPYC)."]}}